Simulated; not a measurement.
{"reaction": "IrCp(C2H4)(CO) → IrCp(CO) + C2H4", "what": "Loss of C2H4 from carbonyl(cyclopentadienyl)(ethylene)iridium as a neutral molecule, in the gas", "ligands": {"Cp": "cyclopentadienyl", "C2H4": "ethylene", "CO": "carbonyl"}, "about": "Each species is calculated as one uncharged molecule in vacuum, in its lowest form found, whatever its form in a real solid, liquid or vapour. Molecules are chosen to fill series, and some have never been made.", "series": ["Loss of C2H4 from MCp(C2H4)(CO) as a neutral molecule, in the gas", "Loss of L from IrCp(CO)L as a neutral molecule, in the gas"], "method": {"program": "The DFT code, in Gaussian basis sets, with all electrons and scalar relativity (X2C).", "structures": "Shapes, conformers and spins were searched with the learned potential OrbMol-v2. The lowest few of each spin were then relaxed in PBE0-D3(BJ), which also gave the harmonic vibrations. That used x2c-TZVPPall on C and H, and the energies' basis on other atoms.", "energies": "Single points on those structures, each with a search for lower electronic states, in x2c-TZVPPall (quadruple zeta from K on) with added diffuse functions, and with no counterpoise correction. Open shells are unrestricted, and so is a singlet where that lowers it. Each species has the spin that is lowest in ωB97M-V, which is the main method. ωB97M(2) is a double hybrid. Its second-order term can fail badly for a partly filled d shell, above all in the first row.", "CCSD(T)": "On restricted Hartree–Fock orbitals, in x2c-TZVPPall, plus MP2's change on going to x2c-QZVPPall with added diffuse functions. Hf to Hg instead have cc-pwCVTZ-PP and cc-pwCVQZ-PP, with core potentials. The valence is correlated, with any shells just under it, and the rest is frozen. It isn't extrapolated to a complete basis.", "thermal_terms": "An ideal gas at 1 bar, of rigid rotors with PBE0-D3(BJ)'s unscaled harmonic vibrations. The entropy of modes under about 100 cm⁻¹ is damped by Grimme's formula. Only one conformer counts, so entropies and free energies of floppy molecules are rough. All the methods share these terms, and the spin–orbit shift.", "charges_and_bond_orders": "Intrinsic charges and spin populations come from the DFT code's own form of intrinsic atomic orbitals, and bond orders are Wiberg–Mayer indices in similar orbitals.", "spin_orbit_coupling": "Its shift is that of self-consistent two-component PBE0, in a triple-zeta basis with spin–orbit core potentials on heavy atoms. A light degenerate radical has its first-order lowering instead, and a free F, Cl or Br atom has its hydride's shift plus that lowering (an atom's from the DFT code's built-in PBE atom)."}, "check_against_measurements": "This reaction counts as unchecked, as the check had too few cases like it. On 25 measured binding enthalpies of neutral ligands (mostly CO on transition metals, and amines and ethers on group 13), ωB97M-V is off by a mean of 13 kJ/mol (12%), and misses the marks that were set beforehand.", "check_of_the_search": "Of 139 random reactions that were searched again, with 2.5 times the effort and other random starts, 0 of 263 species and 2 of 32 saddles came out over 4 kJ/mol lower. The largest fall in a barrier was 41 kJ/mol (13%). The reaction enthalpies moved by a mean of 0.1 kJ/mol (0.04%). That leaves out 1 whose repeat hadn't ended.", "doubts": ["Some of these results are doubtful; see the notes after them."], "products_less_reactants": {"enthalpy_at_298_K_kJ_per_mol": {"ωB97M-V": 246.9, "PBE0-D3(BJ)": 257.9, "r²SCAN-D4": 248.8, "ωB97M(2)": 271.9, "CCSD(T)": 259.1}, "agreement": "The 5 values agree on its sign. They span 25 kJ/mol, or 10% of ωB97M-V's.", "its_parts_kJ_per_mol": {"ωB97M-V electronic energy": 264.1, "spin–orbit shift": -8.3, "PBE0-D3(BJ) zero-point energy": -13.0, "heating to 298 K": 4.1}, "PBE0-D3(BJ)_entropy_at_298_K_J_per_mol_K": 181, "ωB97M-V_Gibbs_energy_at_1_bar_kJ_per_mol": {"298 K": 193, "500 K": 156, "700 K": 120}, "D3(BJ)_dispersion's_part_of_PBE0's_value_kJ_per_mol": 15.8}, "the_broken_bond_in_PBE0-D3(BJ)": {"ligand": "C2H4", "binds": "by 2 of its 2 possible donor atoms", "distances_Å": {"Ir–C": [2.114, 2.114]}, "sum_of_those_bonds'_orders": 1.18, "ligand's_intrinsic_charge_e": -0.24, "ligand's_Bader_charge_e": -0.16, "electronic_energy_to_part_the_unrelaxed_fragments_kJ_per_mol": 351, "their_relaxation_afterwards_kJ_per_mol": {"the rest": -8, "the ligand": -68}}, "ceilings_on_the_rate": {"method": "A rough ceiling, as no path was searched: the equilibrium constant, times the rate at which the two products would rejoin if every collision of hard spheres 5 Å across did so, and at most kT/h. A barrier to rejoining, a change of spin or the need to line up makes the real rate lower, perhaps by powers of ten. It's the forward rate alone, in the high-pressure limit, so a small molecule at a reactor's pressure can be far slower, and a surface far faster. The rates aren't checked against measurements, and an error of 10 kJ/mol changes one 8-fold at 300 °C. The methods share their entropies, whose error can be tenfold too, and isn't in the spread.", "200 °C": {"log10_of_the_rate_per_s": {"ωB97M-V": -7.9, "PBE0-D3(BJ)": -9.1, "r²SCAN-D4": -8.1, "ωB97M(2)": -10.7, "CCSD(T)": -9.3}, "spread_across_methods_in_powers_of_ten": 2.8, "in_ωB97M-V": {"set_by": "the products' parting", "ΔH_kJ_per_mol": 246, "log10_of_the_prefactor_of_exp(−ΔH/RT)_per_s": 19.2}}, "300 °C": {"log10_of_the_rate_per_s": {"ωB97M-V": -3.2, "PBE0-D3(BJ)": -4.2, "r²SCAN-D4": -3.4, "ωB97M(2)": -5.5, "CCSD(T)": -4.3}, "spread_across_methods_in_powers_of_ten": 2.3, "in_ωB97M-V": {"set_by": "the products' parting", "ΔH_kJ_per_mol": 245, "log10_of_the_prefactor_of_exp(−ΔH/RT)_per_s": 19.1}}, "400 °C": {"log10_of_the_rate_per_s": {"ωB97M-V": 0.1, "PBE0-D3(BJ)": -0.8, "r²SCAN-D4": -0.1, "ωB97M(2)": -1.8, "CCSD(T)": -0.9}, "spread_across_methods_in_powers_of_ten": 1.9, "in_ωB97M-V": {"set_by": "the products' parting", "ΔH_kJ_per_mol": 243, "log10_of_the_prefactor_of_exp(−ΔH/RT)_per_s": 19.0}}}, "species": [{"species": "IrCp(C2H4)(CO)", "name": "carbonyl(cyclopentadienyl)(ethylene)iridium", "formula": "C8H9IrO", "spin": "singlet", "spins_tried": ["singlet", "triplet"], "starts_relaxed": {"by the learned potential": 38, "by DFT, until clearly higher": 4}, "in_PBE0-D3(BJ)": {"bonds_to_the_centre": [{"ligand": "Cp", "count": 1, "binds": "by 5 of its 5 possible donor atoms", "distances_Å": {"Ir–C": [2.198, 2.257, 2.262, 2.273, 2.279]}, "sum_of_those_bonds'_orders": 1.15, "ligand's_intrinsic_charge_e": -0.37}, {"ligand": "C2H4", "count": 1, "binds": "by 2 of its 2 possible donor atoms", "distances_Å": {"Ir–C": [2.114, 2.114]}, "sum_of_those_bonds'_orders": 1.18, "ligand's_intrinsic_charge_e": -0.24}, {"ligand": "CO", "count": 1, "distances_Å": {"Ir–C": 1.817}, "bond_order": 1.22, "relaxed_force_constant_N_per_m": 467, "ligand's_intrinsic_charge_e": -0.15}], "angles_degrees": {"C–Ir–C2H4": [89], "C–Ir–Cp": [137], "C2H4–Ir–Cp": [134]}, "centre's_charge_e": {"intrinsic": 0.76, "Bader": 0.57}, "dipole_moment_D": 3.0, "highest_filled_level_eV": -5.97, "orbital_gap_eV": 5.65, "zero_point_energy_kJ_per_mol": 389.1, "entropy_at_298_K_J_per_mol_K": 415, "strongest_harmonic_infrared_bands_[cm⁻¹,km/mol]": [[615, 28], [823, 48], [1196, 33], [2078, 953], [3134, 34]], "atoms_Å": "Ir 0.000 0.000 0.000; C 0.778 1.843 0.910; C -0.552 2.141 0.476; C -1.426 1.302 1.211; C -0.650 0.522 2.115; C 0.715 0.869 1.956; H 1.676 2.321 0.552; H -0.835 2.865 -0.269; H -2.497 1.253 1.099; H -1.039 -0.213 2.802; H 1.547 0.475 2.515; C -1.405 -1.269 -0.942; C -0.592 -2.029 -0.044; H -1.278 -1.387 -2.011; H -2.420 -1.020 -0.654; H 0.145 -2.717 -0.440; H -1.007 -2.344 0.908; C 1.174 -0.336 -1.346; O 1.910 -0.562 -2.201"}}, {"species": "IrCp(CO)", "name": "carbonyl(cyclopentadienyl)iridium", "formula": "C6H5IrO", "spin": "triplet", "⟨S²⟩_in_ωB97M-V": 2.006, "spins_tried": ["singlet", "triplet"], "electronic_energies_of_other_low_spins_over_this_one_kJ_per_mol": {"broken-symmetry singlet (a mixture of spins, with ⟨S²⟩ = 0.63 in ωB97M-V)": {"ωB97M-V": 8.4, "PBE0-D3(BJ)": 7.5, "r²SCAN-D4": 9.2, "ωB97M(2)": 5.5}}, "starts_relaxed": {"by the learned potential": 82, "by DFT, until clearly higher": 2}, "in_PBE0-D3(BJ)": {"bonds_to_the_centre": [{"ligand": "Cp", "count": 1, "binds": "by 5 of its 5 possible donor atoms", "distances_Å": {"Ir–C": [2.229, 2.241, 2.242, 2.26, 2.26]}, "sum_of_those_bonds'_orders": 1.54, "ligand's_intrinsic_charge_e": -0.31}, {"ligand": "CO", "count": 1, "distances_Å": {"Ir–C": 1.846}, "bond_order": 1.23, "relaxed_force_constant_N_per_m": 412, "ligand's_intrinsic_charge_e": -0.17}], "angles_degrees": {"C–Ir–Cp": [141]}, "centre's_charge_e": {"intrinsic": 0.48, "Bader": 0.36}, "centre's_intrinsic_spin_population": 1.3, "dipole_moment_D": 3.27, "highest_filled_level_eV": -5.59, "orbital_gap_eV": 2.76, "zero_point_energy_kJ_per_mol": 241.9, "entropy_at_298_K_J_per_mol_K": 377, "strongest_harmonic_infrared_bands_[cm⁻¹,km/mol]": [[531, 17], [543, 12], [825, 65], [1023, 26], [2082, 1202]], "atoms_Å": "Ir 0.000 0.000 0.000; C 2.228 -0.115 0.357; C 1.585 -1.145 1.095; C 0.714 -0.533 2.043; C 0.826 0.880 1.889; C 1.759 1.138 0.847; H 2.937 -0.258 -0.443; H 1.730 -2.204 0.956; H 0.101 -1.047 2.766; H 0.293 1.625 2.457; H 2.049 2.111 0.486; C -0.408 0.523 -1.723; O -0.599 0.874 -2.799"}}, {"species": "C2H4", "name": "ethylene", "formula": "C2H4", "smiles": "C=C", "spin": "singlet"}], "notes_on_the_results": {"doubts": ["In ωB97M-V the broken-symmetry singlet (a mixture of spins, with ⟨S²⟩ = 0.63 in ωB97M-V) of IrCp(CO) is only 8 kJ/mol higher, which is too little to be sure of its spin."]}, "run_times": ["search over shapes, conformers and spins, with the learned potential OrbMol-v2, 3 runs (6 to 19 atoms): 14 to 176 s each on 4 vCPUs (AMD EPYC).", "PBE0-D3(BJ) relaxations and vibrations, in the DFT code, 2 runs (13 to 19 atoms): 584 to 589 s each on 8 vCPUs (AMD EPYC).", "single points in four functionals, with PBE0's charges and bond orders, in the DFT code, 3 runs (13 to 19 atoms): 211 to 322 s each on 8 vCPUs (AMD EPYC).", "PBE0-D3(BJ) relaxations and vibrations, in the DFT code (6 atoms): 10 s on 4 vCPUs (AMD EPYC).", "single points in four functionals, with PBE0's charges and bond orders, in the DFT code (6 atoms): 17 s on 4 vCPUs (AMD EPYC).", "PBE0 single points without and with spin–orbit coupling, in the DFT code (19 atoms): 24 s on 8 vCPUs (AMD EPYC).", "CCSD(T) in a triple-zeta basis, and MP2 in a quadruple-zeta one, in the DFT code, 2 runs (13 to 19 atoms): 413 to 778 s each on 32 vCPUs (AMD EPYC).", "PBE0 single points without and with spin–orbit coupling, in the DFT code, 2 runs (6 to 13 atoms): 3 to 84 s each on 4 vCPUs (AMD EPYC).", "CCSD(T) in a triple-zeta basis, and MP2 in a quadruple-zeta one, in the DFT code, in which at least one calculation stopped for want of memory (13 atoms): 195 s on 16 vCPUs (AMD EPYC).", "CCSD(T) in a triple-zeta basis, and MP2 in a quadruple-zeta one, in the DFT code (6 atoms): 5 s on 4 vCPUs (AMD EPYC).", "PBE0-D3(BJ) single points of the two unrelaxed fragments, in the DFT code (13 atoms): 15 s on 8 vCPUs (AMD EPYC)."]}